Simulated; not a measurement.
{"formula": "AgCl", "space_group": "Fm-3m", "property": "elastic stiffness", "method": {"name": "r²SCAN, from the stresses under strains of about 1% with the atoms relaxed, at 0 K", "program": "our DFT code", "known_error": "In our tests of r²SCAN on semiconductors and insulators without moments, the bulk modulus was typically 6% from the measured one (167 crystals), and the shear modulus 4%, mostly too high (57)."}, "notes": ["The constants are the independent ones, in Voigt's notation.", "The first three moduli are a polycrystal's, as Hill's means of Reuss's and Voigt's bounds, and they give the sound speeds and the Debye temperature. The hydrostatic bulk modulus is a single crystal's, in the limit of zero pressure. The minimum conductivity is Cahill's estimate of what vibrations alone would carry in the same solid fully disordered, at high temperature, and isn't the crystal's.", "An elastically stable crystal can still have unstable vibrations.", "The remaining notes are on the crystal's structure and ground state.", "r²SCAN puts Cu's and Ag's filled d levels too high, so such a compound's gap is typically 1 to 2 eV too narrow, and can close."], "caution": "The crystal's structure or ground state is in some doubt; see the notes after the results.", "structure": {"cell": {"a": 5.546}, "sites": [["Ag", "4a", 0, 0, 0], ["Cl", "4b", 0.5, 0.5, 0.5]], "relaxed_in": "r²SCAN", "starting_structure": "a measured one from the Crystallography Open Database"}, "values": {"bulk_modulus_GPa": 50.5, "shear_modulus_GPa": 8.4, "young_modulus_GPa": 23.8, "poisson_ratio": 0.42, "elastically_stable": true, "elastic_constants_GPa": {"C11": 70.1, "C12": 40.7, "C44": 5.6}, "density_g_per_cm3": 5.58, "hydrostatic_bulk_modulus_GPa": 50.5, "bulk_modulus_bounds_GPa": [50.5, 50.5], "shear_modulus_bounds_GPa": [7.5, 9.2], "universal_anisotropy_index": 1.2, "bulk_over_shear_modulus": 6.03, "young_moduli_along_x_y_z_GPa": [40.2, 40.2, 40.2], "linear_compressibilities_along_x_y_z_per_TPa": [6.6, 6.6, 6.6], "longitudinal_sound_speed_km_per_s": 3.32, "transverse_sound_speed_km_per_s": 1.22, "mean_sound_speed_km_per_s": 1.39, "debye_temperature_K": 149, "minimum_lattice_thermal_conductivity_W_per_m_K": 0.42}, "measured": ["The measured bulk modulus is 44 GPa, from the elastic constants (quoted by Toher et al., arXiv:1611.05714, 2016).", "The measured isotropic shear modulus is 8.03 GPa, from the elastic constants (quoted by Toher et al., arXiv:1611.05714, 2016).", "The measured isotropic Poisson's ratio is 0.414, from the elastic constants (quoted by Toher et al., arXiv:1611.05714, 2016).", "The measured elastic constants are C₁₁ = 75.8 GPa, C₁₂ = 39.1 GPa and C₄₄ = 6.89 GPa, at a low temperature, from ultrasonic speeds of sound, on a single crystal (quoted by Gusev, arXiv:1801.03241, 2018).", "Crystals usually soften as they warm, so a modulus that is measured at room temperature tends to lie below the true one at 0 K.", "Measured: C11 59.85 GPa (NaCl type, single crystal, 300 K).", "Measured: C11 59.6 GPa (cubic, single crystal, 298 K).", "Measured: C11 60.1 GPa (single crystal, 293 K, ultrasonic).", "Measured: C12 36 GPa (NaCl structure).", "Measured: C44 6.25 GPa (single crystal, 293 K, ultrasonic).", "Measured: C44 6.2 GPa (295 K).", "Measured: C44 6.18 GPa (single crystal, 300 K).", "Measured: Debye temperature 180 K (calorimetric, Debye fit near T = 0.3 theta).", "Measured: Debye temperature 183 K (298 K, calorimetric, room temperature fit).", "Measured: Poisson's ratio 0.41 (cerargyrite).", "Measured: Poisson's ratio 0.415 (rock salt, 293 K, Hill average of single-crystal constants, ultrasonic pulse).", "Measured: Young's modulus 20 GPa.", "Measured: Young's modulus 19.99 GPa (single crystal).", "Measured: bulk modulus 44 GPa.", "Measured: bulk modulus 44.1 GPa.", "Measured: bulk modulus 43.4 GPa (295 K, from elastic constants).", "Measured: density 5.556 g/cm³ (cerargyrite).", "Measured: density 5.6 g/cm³ (cerargyrite).", "Measured: density 5.56 g/cm³ (single crystal, 293 K).", "Measured: longitudinal speed of sound 3.132 km/s (rock salt, 293 K, Hill average of single-crystal constants, ultrasonic pulse).", "Measured: longitudinal speed of sound 3.114 km/s (rock salt, 295 K, Hill average of single-crystal elastic constants, ultrasonic pulse).", "Measured: shear modulus 7.1 GPa.", "Measured: shear modulus 8.1 GPa (rocksalt).", "Measured: transverse speed of sound 1.206 km/s (rock salt, 300 K, Hill average of single-crystal constants, ultrasonic pulse).", "Measured: transverse speed of sound 1.194 km/s (rock salt, 293 K, Hill average of single-crystal constants, ultrasonic pulse)."], "ground_state": {"method": "r²SCAN", "program": "our DFT code", "energy_above_hull_meV_per_atom": 0, "magnetic_order": "none"}, "notes_on_the_results": {"notes": ["The remaining notes are on the crystal's structure and ground state.", "Only estimates put some other structures of this formula higher, so one may still be lower. They rest partly on a stored DFT result in VASP's r²SCAN+rVV10, shifted by a fit to the scale of our DFT code's r²SCAN, and partly on structures that a learned potential relaxed, and DFT didn't."]}, "run_times": {"this_property": ["Our DFT code, r²SCAN relaxation in a fixed cell for the elastic constants, 2 runs (2 atoms, 432 k-points, 1 step): 9 to 11 s each on 4 vCPUs (Intel Xeon)."]}}